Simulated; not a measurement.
{"formula": "Ce(PO4)Cl", "space_group": "C2/m", "property": "effective masses", "method": {"name": "r²SCAN without spin–orbit coupling or phonons, as the bare bands' conductivity masses, averaged over each edge's carriers at 300 K", "program": "The DFT code and BoltzTraP2 26.3.1"}, "notes": ["A carrier's mass is the harmonic mean over directions.", "The distance to the next band is the least at one k-point, among the states within 0.1 eV of the edge.", "A density-of-states mass gives the effective density of states at 300 K, and can lie under the conductivity mass where a band isn't parabolic.", "Values are capped at 50 mₑ. A heavier mass is only rough, and the interpolation's noise can make it far too light.", "Coordinates of k are in the reciprocal axes of the conventional cell.", "The remaining notes are on the crystal's structure and ground state.", "The gap in r²SCAN is typically 20 to 30% too narrow, by our tests."], "caution": "Some of these results are doubtful; see the notes after them.", "structure": {"cell": {"a": 9.777, "b": 6.92, "c": 6.492, "beta": 104.53}, "sites": [["Ce", "4i", 0.2393, 0, 0.1483], ["P", "4i", 0.3641, 0, 0.7347], ["O", "4i", 0.2868, 0, 0.4998], ["O", "4i", 0.477, 0, 0.2358], ["O", "8j", 0.1844, 0.3254, 0.1493], ["Cl", "4i", 0.0216, 0, 0.7643]], "relaxed_in": "r²SCAN", "starting_structure": "a calculated one from the Alexandria database"}, "values": {"electron_mass_mₑ": "over 50", "electron_masses_by_direction_mₑ": {"along b": "over 50", "at 10° from a": "over 50", "at 10° from the normal to the ab plane": "over 50"}, "electron_density_of_states_mass_mₑ": 42, "effective_density_of_conduction_states_at_300_K_per_cm3": 6.7e+21, "conduction_bottom_at": "zone-boundary point k = (1, 0, 0)", "distance_to_the_next_conduction_band_eV": 0.0, "hole_mass_mₑ": 1.8, "hole_masses_by_direction_mₑ": {"along c": 0.59, "normal to the bc plane": "over 50", "along b": "over 50"}, "hole_density_of_states_mass_mₑ": 11, "effective_density_of_valence_states_at_300_K_per_cm3": 8.6e+20, "valence_top_at": "Γ", "distance_to_the_next_valence_band_eV": 0.13}, "ground_state": {"method": "r²SCAN", "program": "dft", "energy_above_hull_meV_per_atom": 0, "magnetic_order": "none"}, "notes_on_the_results": {"notes": ["The conduction band comes within 0.02 eV of its bottom at Γ too.", "Electrons, whose edge lies at the zone-boundary point k = (1, 0, 0): 84 mₑ along b, 100 at 10° from a and 160 at 10° from the normal to the ab plane, with a harmonic mean of 110. Their band comes within 0.02 eV of that edge at Γ, where the gap counts as direct. Their density-of-states mass, with all bands and valleys, is 41.7 mₑ. At the edge's own wavevector, the next band lies 0.02 eV higher. Among the states within 0.1 eV of the edge, that vertical distance falls to zero.", "Holes, whose edge lies at Γ: 0.59 mₑ along c, 430 normal to the bc plane and 510 along b, with a harmonic mean of 1.76. Their density-of-states mass, with all bands and valleys, is 10.6 mₑ. At the edge's own wavevector, the next band lies 0.21 eV lower. Among the states within 0.1 eV of the edge, that vertical distance falls to about 0.13 eV.", "The gap of these bands, 1.20 eV, is well under HSE06's with spin–orbit coupling, 2.12, so their edges may be other states than the real ones, or have other shapes.", "The conduction band may be cerium's 4f, which r²SCAN misplaces."], "on_the_method": {"known_error": "We have no test on bands as narrow as its electrons', whose masses depend strongly on the functional, and whose real carriers often hop as small polarons."}}, "run_times": {"this_property": ["r²SCAN single point with band energies, 5 runs (14 atoms, 48 k-points): from 8 s (bands at 72 k-points) to 16 s (bands at 291 k-points) on 16 vCPUs (AMD EPYC), summing to 57 s.", "r²SCAN single point with band energies (14 atoms, 48 k-points, bands at 2 k-points): 11 s on 4 vCPUs (Intel Xeon).", "BoltzTraP2, band interpolation and Boltzmann transport (14 atoms, 18 bands, 591 irreducible k-points): 14 s on 4 vCPUs (Intel Xeon).", "Together these used 17 vCPU-minutes."]}}